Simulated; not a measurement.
{"material": "amorphous GeMgO₃ on GaN", "family": "amorphous insulators on GaN and silicon carbide", "design": {"channel": "GaN", "host": "Ge", "guest": "Mg", "share": 0.5, "nitrogen": 0}, "what": "one periodic stack of amorphous GeMgO₃ and GaN(0001), with two interfaces", "formula": "Ga120Mg25Ge25H18N120O84", "method": "Quenched from the melt with the learned potential PET-MAD, and partly relaxed in r²SCAN with the channel's inner planes held. The barriers use this stack's line-up, HSE06 edges for the channel, and dielectric-dependent PBE0 edges for the vibrating glass. The channel is two mirrored halves, whose backs are capped with hydrogen and face each other across a gap.", "check_against_measurements": {"summary": "Barriers for holes were compared with 18 photoemission values from three groups, mostly of simple oxides on GaN. A change of insulator within one group's values was 0.63 eV off, against 1.03 eV for predicting no change, but among the metal oxides alone it was hardly better than predicting no change. Barriers for electrons failed the same check (1.6 eV off, no better than no change), and oxynitrides, the interface's own dipole and the other properties are unchecked.", "properties": {"barrier for holes": {"bar": "missed, with an error in a change of 0.63 eV, where 0.5 was allowed and predicting no change gives 1.03", "least_change_taken_as_resolved": "0.65 eV"}}, "failed": {"barrier for electrons": "an error in a change of 1.63 eV, against a bar of 0.50 and 1.60 for predicting no change"}}, "known_limit": "Against 12 measured cases on GaN and SiC, ten of this method's conduction edges were within about 0.8 eV, as often high as low. MgO's was about 3 eV too low, and that of an oxide of Al and Ti 1.5 eV too high. So a change in the barrier for electrons between insulators was no better than predicting none.", "caveats": ["By our own rule, a cell is partly crystallised if its cations' strongest Bragg peak is over half a perfect crystal's. Glassy ones have 0.15 to 0.4 of it, and some lie between.", "The hybrid's gaps of these glasses can miss those of real films by about 2 eV either way. Silica's is 9.9 eV against a measured 8.9 (Afanas'ev and Stesmans, 2000), and MgO's barriers on GaN are 2.3 eV for holes and 0.1 for electrons, against a measured 1.2 and 2.8 (Supardan and colleagues, 2019)."], "against_photoemission": "This very pair wasn't compared. In the check's MgO on GaN, the insulator's conduction edge over the channel's valence edge is 2.91 eV below one group's measured value, and the barrier for holes is 1.12 eV above one group's measured value. This design may miss by another amount.", "quench_ps": 13.8, "partly_crystallised": false, "strongest_bragg_peak_of_the_cations": 0.218, "barriers_ev": {"electrons": 1.367, "holes": 1.408}, "r2scan_gap_at_one_k_point_ev": 2.332, "largest_force_left_ev_angstrom": 0.042, "structure_from_learned_potential": {"lattice_angstrom": [[9.567, 5.524, 0.0], [-9.567, 5.524, 0.0], [0.0, 0.0, 46.861]], "sites_fractional": [["Ga", 0.0086, 0.5073, 0.5989], ["Ga", 0.1738, 0.8387, 0.5965], ["Ga", 0.0035, 0.0004, 0.5989], ["Ga", 0.1678, 0.3329, 0.597], ["Ga", 0.335, 0.6688, 0.5974], ["Ga", 0.3373, 0.1712, 0.5954], ["Ga", 0.4988, 0.5047, 0.6004], ["Ga", 0.67, 0.8402, 0.6005], ["Ga", 0.5013, 0.0046, 0.6], ["Ga", 0.6709, 0.3389, 0.6008], ["Ga", 0.835, 0.6724, 0.5983], ["Ga", 0.8386, 0.1721, 0.597], ["N", 0.1698, 0.669, 0.5835], ["N", 0.3408, 0.0066, 0.5839], ["N", 0.1681, 0.167, 0.5836], ["N", 0.3331, 0.5007, 0.5845], ["N", 0.5028, 0.839, 0.586], ["N", 0.5068, 0.3416, 0.5858], ["N", 0.6655, 0.6717, 0.5859], ["N", 0.8375, 0.0026, 0.5854], ["N", 0.6689, 0.172, 0.5856], ["N", 0.8373, 0.5036, 0.5868], ["N", 0.0039, 0.8353, 0.5846], ["N", 0.0033, 0.3391, 0.5848], ["Ga", 0.1669, 0.6663, 0.5427], ["Ga", 0.3349, 0.0006, 0.5427], ["Ga", 0.1662, 0.1663, 0.5426], ["Ga", 0.3336, 0.5, 0.5432], ["Ga", 0.5008, 0.8346, 0.5439], ["Ga", 0.5019, 0.3356, 0.5437], ["Ga", 0.6658, 0.6674, 0.544], ["Ga", 0.8337, 0.9996, 0.5436], ["Ga", 0.6662, 0.1674, 0.5437], ["Ga", 0.8338, 0.5001, 0.544], ["Ga", 0.0005, 0.8337, 0.5432], ["Ga", 0.0006, 0.3345, 0.5431], ["N", 0.0, 0.5, 0.5297], ["N", 0.1667, 0.8333, 0.5297], ["N", 0.0, 0.0, 0.5297], ["N", 0.1667, 0.3333, 0.5297], ["N", 0.3333, 0.6667, 0.5297], ["N", 0.3333, 0.1667, 0.5297], ["N", 0.5, 0.5, 0.5297], ["N", 0.6667, 0.8333, 0.5297], ["N", 0.5, 0.0, 0.5297], ["N", 0.6667, 0.3333, 0.5297], ["N", 0.8333, 0.6667, 0.5297], ["N", 0.8333, 0.1667, 0.5297], ["Ga", 0.0, 0.5, 0.4879], ["Ga", 0.1667, 0.8333, 0.4879], ["Ga", 0.0, 0.0, 0.4879], ["Ga", 0.1667, 0.3333, 0.4879], ["Ga", 0.3333, 0.6667, 0.4879], ["Ga", 0.3333, 0.1667, 0.4879], ["Ga", 0.5, 0.5, 0.4879], ["Ga", 0.6667, 0.8333, 0.4879], ["Ga", 0.5, 0.0, 0.4879], ["Ga", 0.6667, 0.3333, 0.4879], ["Ga", 0.8333, 0.6667, 0.4879], ["Ga", 0.8333, 0.1667, 0.4879], ["N", 0.1667, 0.6667, 0.4742], ["N", 0.3333, 1.0, 0.4742], ["N", 0.1667, 0.1667, 0.4742], ["N", 0.3333, 0.5, 0.4742], ["N", 0.5, 0.8333, 0.4742], ["N", 0.5, 0.3333, 0.4742], ["N", 0.6667, 0.6667, 0.4742], ["N", 0.8333, 1.0, 0.4742], ["N", 0.6667, 0.1667, 0.4742], ["N", 0.8333, 0.5, 0.4742], ["N", 0.0, 0.8333, 0.4742], ["N", 1.0, 0.3333, 0.4742], ["Ga", 0.1667, 0.6667, 0.4325], ["Ga", 0.3333, 1.0, 0.4325], ["Ga", 0.1667, 0.1667, 0.4325], ["Ga", 0.3333, 0.5, 0.4325], ["Ga", 0.5, 0.8333, 0.4325], ["Ga", 0.5, 0.3333, 0.4325], ["Ga", 0.6667, 0.6667, 0.4325], ["Ga", 0.8333, 1.0, 0.4325], ["Ga", 0.6667, 0.1667, 0.4325], ["Ga", 0.8333, 0.5, 0.4325], ["Ga", 0.0, 0.8333, 0.4325], ["Ga", 1.0, 0.3333, 0.4325], ["N", 0.0, 0.5, 0.4188], ["N", 0.1667, 0.8333, 0.4188], ["N", 0.0, 0.0, 0.4188], ["N", 0.1667, 0.3333, 0.4188], ["N", 0.3333, 0.6667, 0.4188], ["N", 0.3333, 0.1667, 0.4188], ["N", 0.5, 0.5, 0.4188], ["N", 0.6667, 0.8333, 0.4188], ["N", 0.5, 0.0, 0.4188], ["N", 0.6667, 0.3333, 0.4188], ["N", 0.8333, 0.6667, 0.4188], ["N", 0.8333, 0.1667, 0.4188], ["Ga", 0.0, 0.5, 0.3771], ["Ga", 0.1667, 0.8333, 0.3771], ["Ga", 0.0, 0.0, 0.3771], ["Ga", 0.1667, 0.3333, 0.3771], ["Ga", 0.3333, 0.6667, 0.3771], ["Ga", 0.3333, 0.1667, 0.3771], ["Ga", 0.5, 0.5, 0.3771], ["Ga", 0.6667, 0.8333, 0.3771], ["Ga", 0.5, 0.0, 0.3771], ["Ga", 0.6667, 0.3333, 0.3771], ["Ga", 0.8333, 0.6667, 0.3771], ["Ga", 0.8333, 0.1667, 0.3771], ["N", 0.1667, 0.6667, 0.3634], ["N", 0.3333, 1.0, 0.3634], ["N", 0.1667, 0.1667, 0.3634], ["N", 0.3333, 0.5, 0.3634], ["N", 0.5, 0.8333, 0.3634], ["N", 0.5, 0.3333, 0.3634], ["N", 0.6667, 0.6667, 0.3634], ["N", 0.8333, 1.0, 0.3634], ["N", 0.6667, 0.1667, 0.3634], ["N", 0.8333, 0.5, 0.3634], ["N", 0.0, 0.8333, 0.3634], ["N", 1.0, 0.3333, 0.3634], ["H", 0.3333, 1.0, 0.3416], ["H", 0.1667, 0.1667, 0.3416], ["H", 0.3333, 0.5, 0.3416], ["H", 0.5, 0.8333, 0.3416], ["H", 0.6667, 0.6667, 0.3416], ["H", 0.6667, 0.1667, 0.3416], ["H", 0.8333, 0.5, 0.3416], ["H", 0.0, 0.8333, 0.3416], ["H", 1.0, 0.3333, 0.3416], ["Ga", 0.0025, 0.4924, 0.0005], ["Ga", 0.168, 0.8303, 0.0019], ["Ga", 0.0024, 0.0003, 0.0006], ["Ga", 0.1712, 0.3348, 0.9997], ["Ga", 0.3337, 0.6653, 0.9962], ["Ga", 0.3373, 0.1654, 0.0015], ["Ga", 0.5061, 0.4999, 0.0015], ["Ga", 0.6721, 0.8368, 0.9995], ["Ga", 0.5048, 0.9957, 0.0019], ["Ga", 0.6706, 0.3309, 0.9998], ["Ga", 0.8374, 0.665, 0.0017], ["Ga", 0.839, 0.1652, 0.9996], ["N", 0.1688, 0.6636, 0.013], ["N", 0.3361, 0.9979, 0.0143], ["N", 0.1718, 0.1687, 0.0135], ["N", 0.3378, 0.5018, 0.0124], ["N", 0.4985, 0.8264, 0.0136], ["N", 0.5036, 0.3311, 0.0141], ["N", 0.6713, 0.6684, 0.0139], ["N", 0.8377, 0.0011, 0.0147], ["N", 0.6711, 0.1652, 0.013], ["N", 0.8375, 0.4971, 0.014], ["N", 0.0029, 0.8323, 0.0141], ["N", 0.0043, 0.3291, 0.0146], ["Ga", 0.1676, 0.6659, 0.055], ["Ga", 0.3337, 0.9998, 0.0559], ["Ga", 0.1671, 0.1673, 0.0553], ["Ga", 0.3336, 0.5009, 0.0547], ["Ga", 0.4993, 0.8312, 0.055], ["Ga", 0.5007, 0.333, 0.0557], ["Ga", 0.6674, 0.6678, 0.0555], ["Ga", 0.8337, 0.0003, 0.0555], ["Ga", 0.6679, 0.1669, 0.0552], ["Ga", 0.8341, 0.4994, 0.0555], ["Ga", 0.0003, 0.8335, 0.0558], ["Ga", 0.0004, 0.3323, 0.0556], ["N", 0.0, 0.5, 0.0691], ["N", 0.1667, 0.8333, 0.0691], ["N", 0.0, 0.0, 0.0691], ["N", 0.1667, 0.3333, 0.0691], ["N", 0.3333, 0.6667, 0.0691], ["N", 0.3333, 0.1667, 0.0691], ["N", 0.5, 0.5, 0.0691], ["N", 0.6667, 0.8333, 0.0691], ["N", 0.5, 0.0, 0.0691], ["N", 0.6667, 0.3333, 0.0691], ["N", 0.8333, 0.6667, 0.0691], ["N", 0.8333, 0.1667, 0.0691], ["Ga", 0.0, 0.5, 0.1108], ["Ga", 0.1667, 0.8333, 0.1108], ["Ga", 0.0, 0.0, 0.1108], ["Ga", 0.1667, 0.3333, 0.1108], ["Ga", 0.3333, 0.6667, 0.1108], ["Ga", 0.3333, 0.1667, 0.1108], ["Ga", 0.5, 0.5, 0.1108], ["Ga", 0.6667, 0.8333, 0.1108], ["Ga", 0.5, 0.0, 0.1108], ["Ga", 0.6667, 0.3333, 0.1108], ["Ga", 0.8333, 0.6667, 0.1108], ["Ga", 0.8333, 0.1667, 0.1108], ["N", 0.1667, 0.6667, 0.1245], ["N", 0.3333, 1.0, 0.1245], ["N", 0.1667, 0.1667, 0.1245], ["N", 0.3333, 0.5, 0.1245], ["N", 0.5, 0.8333, 0.1245], ["N", 0.5, 0.3333, 0.1245], ["N", 0.6667, 0.6667, 0.1245], ["N", 0.8333, 1.0, 0.1245], ["N", 0.6667, 0.1667, 0.1245], ["N", 0.8333, 0.5, 0.1245], ["N", 0.0, 0.8333, 0.1245], ["N", 1.0, 0.3333, 0.1245], ["Ga", 0.1667, 0.6667, 0.1663], ["Ga", 0.3333, 1.0, 0.1663], ["Ga", 0.1667, 0.1667, 0.1663], ["Ga", 0.3333, 0.5, 0.1663], ["Ga", 0.5, 0.8333, 0.1663], ["Ga", 0.5, 0.3333, 0.1663], ["Ga", 0.6667, 0.6667, 0.1663], ["Ga", 0.8333, 1.0, 0.1663], ["Ga", 0.6667, 0.1667, 0.1663], ["Ga", 0.8333, 0.5, 0.1663], ["Ga", 0.0, 0.8333, 0.1663], ["Ga", 1.0, 0.3333, 0.1663], ["N", 0.0, 0.5, 0.1799], ["N", 0.1667, 0.8333, 0.1799], ["N", 0.0, 0.0, 0.1799], ["N", 0.1667, 0.3333, 0.1799], ["N", 0.3333, 0.6667, 0.1799], ["N", 0.3333, 0.1667, 0.1799], ["N", 0.5, 0.5, 0.1799], ["N", 0.6667, 0.8333, 0.1799], ["N", 0.5, 0.0, 0.1799], ["N", 0.6667, 0.3333, 0.1799], ["N", 0.8333, 0.6667, 0.1799], ["N", 0.8333, 0.1667, 0.1799], ["Ga", 0.0, 0.5, 0.2217], ["Ga", 0.1667, 0.8333, 0.2217], ["Ga", 0.0, 0.0, 0.2217], ["Ga", 0.1667, 0.3333, 0.2217], ["Ga", 0.3333, 0.6667, 0.2217], ["Ga", 0.3333, 0.1667, 0.2217], ["Ga", 0.5, 0.5, 0.2217], ["Ga", 0.6667, 0.8333, 0.2217], ["Ga", 0.5, 0.0, 0.2217], ["Ga", 0.6667, 0.3333, 0.2217], ["Ga", 0.8333, 0.6667, 0.2217], ["Ga", 0.8333, 0.1667, 0.2217], ["N", 0.1667, 0.6667, 0.2354], ["N", 0.3333, 1.0, 0.2354], ["N", 0.1667, 0.1667, 0.2354], ["N", 0.3333, 0.5, 0.2354], ["N", 0.5, 0.8333, 0.2354], ["N", 0.5, 0.3333, 0.2354], ["N", 0.6667, 0.6667, 0.2354], ["N", 0.8333, 1.0, 0.2354], ["N", 0.6667, 0.1667, 0.2354], ["N", 0.8333, 0.5, 0.2354], ["N", 0.0, 0.8333, 0.2354], ["N", 1.0, 0.3333, 0.2354], ["H", 0.3333, 1.0, 0.2571], ["H", 0.1667, 0.1667, 0.2571], ["H", 0.3333, 0.5, 0.2571], ["H", 0.5, 0.8333, 0.2571], ["H", 0.6667, 0.6667, 0.2571], ["H", 0.6667, 0.1667, 0.2571], ["H", 0.8333, 0.5, 0.2571], ["H", 0.0, 0.8333, 0.2571], ["H", 1.0, 0.3333, 0.2571], ["Mg", 0.1696, 0.158, 0.9398], ["Ge", 0.1925, 0.3094, 0.7019], ["O", 0.2884, 0.1912, 0.8612], ["Mg", 0.4709, 0.1694, 0.6589], ["O", 0.4707, 0.5033, 0.639], ["O", 0.7697, 0.5484, 0.6877], ["Ge", 0.1067, 0.8801, 0.7523], ["Mg", 0.6858, 0.8317, 0.6811], ["O", 0.4607, 0.0598, 0.8496], ["O", 0.5249, 0.4935, 0.962], ["O", 0.1942, 0.8874, 0.8613], ["O", 0.2094, 0.8782, 0.7235], ["O", 0.7078, 0.0215, 0.6887], ["Mg", 0.7746, 0.6688, 0.7257], ["Ge", 0.0127, 0.317, 0.9416], ["O", 0.0293, 0.4727, 0.9625], ["Ge", 0.6905, 0.0444, 0.6527], ["Mg", 0.9855, 0.8335, 0.9397], ["O", 0.1406, 0.9992, 0.9147], ["O", 0.667, 0.953, 0.8454], ["O", 0.2374, 0.1938, 0.6841], ["Ge", 0.9272, 0.3666, 0.8773], ["Mg", 0.854, 0.12, 0.8473], ["O", 0.5064, 0.6665, 0.6879], ["O", 0.835, 0.6518, 0.9617], ["O", 0.4588, 0.9866, 0.7869], ["O", 0.3646, 0.9633, 0.9136], ["O", 0.8716, 0.4767, 0.8618], ["O", 0.6805, 0.8789, 0.9625], ["O", 0.6148, 0.9441, 0.9042], ["O", 0.91, 0.2226, 0.8102], ["O", 0.5226, 0.67, 0.9195], ["O", 0.0429, 0.5232, 0.6388], ["O", 0.0303, 0.0017, 0.6381], ["Ge", 0.4422, 0.3203, 0.8827], ["O", 0.9035, 0.9642, 0.8002], ["Ge", 0.8839, 0.7128, 0.6693], ["O", 0.2705, 0.7183, 0.6836], ["O", 0.6015, 0.6578, 0.7453], ["O", 0.1767, 0.8366, 0.9607], ["Mg", 0.6672, 0.3116, 0.8502], ["O", 0.1866, 0.5394, 0.7852], ["Ge", 0.6804, 0.4986, 0.9487], ["O", 0.231, 0.8418, 0.6328], ["Mg", 0.3754, 0.4991, 0.9375], ["O", 0.4807, 0.9812, 0.9624], ["O", 0.146, 0.7665, 0.7773], ["Mg", 0.1126, 0.1971, 0.8802], ["Ge", 0.4985, 0.1582, 0.7887], ["O", 0.429, 0.4158, 0.7829], ["O", 0.3096, 0.4799, 0.8371], ["O", 0.327, 0.6571, 0.6368], ["O", 0.8372, 0.8039, 0.693], ["O", 0.6596, 0.2527, 0.8062], ["Mg", 0.367, 0.3541, 0.8219], ["O", 0.0312, 0.3061, 0.8611], ["O", 0.974, 0.0317, 0.8573], ["Ge", 0.7373, 0.3867, 0.675], ["Ge", 0.1941, 0.8957, 0.8978], ["Ge", 0.3012, 0.0567, 0.8401], ["O", 0.5444, 0.4223, 0.8522], ["O", 0.8396, 0.1832, 0.6366], ["Ge", 0.588, 0.5357, 0.7704], ["O", 0.6978, 0.6001, 0.7996], ["O", 0.1522, 0.9816, 0.8174], ["Mg", 0.5156, 0.8277, 0.9398], ["Mg", 0.2777, 0.2467, 0.7638], ["O", 0.1471, 0.0481, 0.7574], ["Ge", 0.0722, 0.5773, 0.7685], ["Ge", 0.683, 0.6978, 0.9084], ["Mg", 0.6928, 0.6187, 0.8406], ["O", 0.6774, 0.3499, 0.9605], ["O", 0.9276, 0.7559, 0.7534], ["Ge", 0.6118, 0.2971, 0.7333], ["O", 0.3337, 0.3436, 0.9071], ["Mg", 0.8927, 0.6641, 0.7915], ["O", 0.24, 0.4596, 0.6796], ["Ge", 0.1726, 0.1575, 0.6492], ["Mg", 0.1381, 0.6333, 0.9375], ["Mg", 0.0316, 0.6716, 0.8569], ["Mg", 0.0092, 0.3407, 0.6609], ["Ge", 0.3924, 0.5754, 0.6601], ["O", 0.9109, 0.7449, 0.8344], ["O", 0.5364, 0.0439, 0.6406], ["O", 0.0064, 0.4245, 0.912], ["O", 0.6513, 0.3358, 0.6414], ["Mg", 0.8484, 0.0048, 0.9395], ["O", 0.8526, 0.3346, 0.6841], ["O", 0.7606, 0.2109, 0.8723], ["O", 0.0071, 0.9994, 0.962], ["O", 0.3265, 0.1658, 0.6349], ["Mg", 0.1128, 0.3966, 0.8192], ["O", 0.3277, 0.1387, 0.961], ["Ge", 0.9845, 0.932, 0.8298], ["O", 0.4605, 0.2052, 0.7545], ["O", 0.1818, 0.3409, 0.9587], ["Mg", 0.8196, 0.283, 0.7807], ["O", 0.5481, 0.2557, 0.8927], ["O", 0.043, 0.7242, 0.6747], ["O", 0.8374, 0.8405, 0.9177], ["O", 0.8154, 0.6948, 0.6359], ["O", 0.0713, 0.5768, 0.7306], ["O", 0.1406, 0.2903, 0.6358], ["O", 0.6723, 0.8827, 0.6396], ["O", 0.3858, 0.1859, 0.8107], ["Mg", 0.3435, 0.7795, 0.779], ["Mg", 0.842, 0.1864, 0.7165], ["Ge", 0.1635, 0.694, 0.654], ["O", 0.5758, 0.273, 0.6955], ["Ge", 0.3377, 0.9921, 0.95], ["O", 0.3579, 0.7316, 0.7392], ["O", 0.3285, 0.6615, 0.9558], ["O", 0.671, 0.4706, 0.7447], ["O", 0.6823, 0.5372, 0.9121], ["O", 0.4048, 0.7367, 0.8721], ["Ge", 0.9791, 0.1396, 0.7867], ["Ge", 0.5874, 0.8399, 0.8737], ["Ge", 0.2247, 0.7294, 0.7185], ["O", 0.9119, 0.1707, 0.756], ["O", 0.1555, 0.2513, 0.7965], ["O", 0.0788, 0.722, 0.9071], ["O", 0.7276, 0.2432, 0.742], ["O", 0.0161, 0.2339, 0.6959], ["O", 0.6646, 0.7284, 0.871], ["O", 0.8663, 0.1817, 0.9602], ["Ge", 0.3179, 0.6406, 0.8407], ["O", 0.2954, 0.3798, 0.7316], ["O", 0.4183, 0.7615, 0.8148], ["Mg", 0.4199, 0.5997, 0.7267], ["Mg", 0.5238, 0.9588, 0.8236], ["Mg", 0.5628, 0.0878, 0.8902], ["O", 0.1426, 0.593, 0.8428], ["O", 0.0191, 0.1836, 0.9184], ["O", 0.908, 0.4939, 0.7837]]}, "structure_after_r2scan": {"lattice_angstrom": [[9.567, 5.524, 0.0], [-9.567, 5.524, 0.0], [0.0, 0.0, 46.861]], "sites_fractional": [["Ga", 0.0049, 0.5049, 0.5988], ["Ga", 0.1702, 0.8361, 0.5968], ["Ga", 0.9995, 0.9973, 0.5986], ["Ga", 0.1644, 0.3305, 0.5972], ["Ga", 0.3318, 0.6664, 0.5978], ["Ga", 0.3333, 0.169, 0.5957], ["Ga", 0.4951, 0.5021, 0.6006], ["Ga", 0.6668, 0.8375, 0.6005], ["Ga", 0.4986, 0.0023, 0.5995], ["Ga", 0.6668, 0.336, 0.6009], ["Ga", 0.8313, 0.6698, 0.5983], ["Ga", 0.8353, 0.1698, 0.5971], ["N", 0.1674, 0.6673, 0.5836], ["N", 0.3372, 0.0041, 0.5841], ["N", 0.1648, 0.1647, 0.5835], ["N", 0.3299, 0.4985, 0.5845], ["N", 0.4998, 0.8364, 0.5859], ["N", 0.5031, 0.3391, 0.5859], ["N", 0.6619, 0.6692, 0.5858], ["N", 0.8341, 0.0007, 0.5853], ["N", 0.6661, 0.1701, 0.5854], ["N", 0.8336, 0.5011, 0.5867], ["N", 0.0006, 0.8326, 0.5846], ["N", 0.0002, 0.3369, 0.5847], ["Ga", 0.1668, 0.6663, 0.5428], ["Ga", 0.3345, 0.0004, 0.5428], ["Ga", 0.1659, 0.1661, 0.5426], ["Ga", 0.3332, 0.4998, 0.5433], ["Ga", 0.5003, 0.8341, 0.5439], ["Ga", 0.5014, 0.3353, 0.5439], ["Ga", 0.6652, 0.6671, 0.544], ["Ga", 0.8333, 0.9994, 0.5436], ["Ga", 0.666, 0.1673, 0.5437], ["Ga", 0.8332, 0.4998, 0.5441], ["Ga", 0.0001, 0.8333, 0.5432], ["Ga", 0.0003, 0.3343, 0.5432], ["N", 0.0, 0.5, 0.5297], ["N", 0.1667, 0.8333, 0.5297], ["N", 0.0, 0.0, 0.5297], ["N", 0.1667, 0.3333, 0.5297], ["N", 0.3333, 0.6667, 0.5297], ["N", 0.3333, 0.1667, 0.5297], ["N", 0.5, 0.5, 0.5297], ["N", 0.6667, 0.8333, 0.5297], ["N", 0.5, 0.0, 0.5297], ["N", 0.6667, 0.3333, 0.5297], ["N", 0.8333, 0.6667, 0.5297], ["N", 0.8333, 0.1667, 0.5297], ["Ga", 0.0, 0.5, 0.4879], ["Ga", 0.1667, 0.8333, 0.4879], ["Ga", 0.0, 0.0, 0.4879], ["Ga", 0.1667, 0.3333, 0.4879], ["Ga", 0.3333, 0.6667, 0.4879], ["Ga", 0.3333, 0.1667, 0.4879], ["Ga", 0.5, 0.5, 0.4879], ["Ga", 0.6667, 0.8333, 0.4879], ["Ga", 0.5, 0.0, 0.4879], ["Ga", 0.6667, 0.3333, 0.4879], ["Ga", 0.8333, 0.6667, 0.4879], ["Ga", 0.8333, 0.1667, 0.4879], ["N", 0.1667, 0.6667, 0.4742], ["N", 0.3333, 1.0, 0.4742], ["N", 0.1667, 0.1667, 0.4742], ["N", 0.3333, 0.5, 0.4742], ["N", 0.5, 0.8333, 0.4742], ["N", 0.5, 0.3333, 0.4742], ["N", 0.6667, 0.6667, 0.4742], ["N", 0.8333, 1.0, 0.4742], ["N", 0.6667, 0.1667, 0.4742], ["N", 0.8333, 0.5, 0.4742], ["N", 0.0, 0.8333, 0.4742], ["N", 1.0, 0.3333, 0.4742], ["Ga", 0.1667, 0.6667, 0.4325], ["Ga", 0.3333, 1.0, 0.4325], ["Ga", 0.1667, 0.1667, 0.4325], ["Ga", 0.3333, 0.5, 0.4325], ["Ga", 0.5, 0.8333, 0.4325], ["Ga", 0.5, 0.3333, 0.4325], ["Ga", 0.6667, 0.6667, 0.4325], ["Ga", 0.8333, 1.0, 0.4325], ["Ga", 0.6667, 0.1667, 0.4325], ["Ga", 0.8333, 0.5, 0.4325], ["Ga", 0.0, 0.8333, 0.4325], ["Ga", 1.0, 0.3333, 0.4325], ["N", 0.0, 0.5, 0.4188], ["N", 0.1667, 0.8333, 0.4188], ["N", 0.0, 0.0, 0.4188], ["N", 0.1667, 0.3333, 0.4188], ["N", 0.3333, 0.6667, 0.4188], ["N", 0.3333, 0.1667, 0.4188], ["N", 0.5, 0.5, 0.4188], ["N", 0.6667, 0.8333, 0.4188], ["N", 0.5, 0.0, 0.4188], ["N", 0.6667, 0.3333, 0.4188], ["N", 0.8333, 0.6667, 0.4188], ["N", 0.8333, 0.1667, 0.4188], ["Ga", 0.0, 0.5, 0.3771], ["Ga", 0.1667, 0.8333, 0.3771], ["Ga", 0.0, 0.0, 0.3771], ["Ga", 0.1667, 0.3333, 0.3771], ["Ga", 0.3333, 0.6667, 0.3771], ["Ga", 0.3333, 0.1667, 0.3771], ["Ga", 0.5, 0.5, 0.3771], ["Ga", 0.6667, 0.8333, 0.3771], ["Ga", 0.5, 0.0, 0.3771], ["Ga", 0.6667, 0.3333, 0.3771], ["Ga", 0.8333, 0.6667, 0.3771], ["Ga", 0.8333, 0.1667, 0.3771], ["N", 0.1667, 0.6667, 0.3634], ["N", 0.3333, 1.0, 0.3634], ["N", 0.1667, 0.1667, 0.3634], ["N", 0.3333, 0.5, 0.3634], ["N", 0.5, 0.8333, 0.3634], ["N", 0.5, 0.3333, 0.3634], ["N", 0.6667, 0.6667, 0.3634], ["N", 0.8333, 1.0, 0.3634], ["N", 0.6667, 0.1667, 0.3634], ["N", 0.8333, 0.5, 0.3634], ["N", 0.0, 0.8333, 0.3634], ["N", 1.0, 0.3333, 0.3634], ["H", 0.3333, 1.0, 0.3416], ["H", 0.1667, 0.1667, 0.3416], ["H", 0.3333, 0.5, 0.3416], ["H", 0.5, 0.8333, 0.3416], ["H", 0.6667, 0.6667, 0.3416], ["H", 0.6667, 0.1667, 0.3416], ["H", 0.8333, 0.5, 0.3416], ["H", 0.0, 0.8333, 0.3416], ["H", 1.0, 0.3333, 0.3416], ["Ga", 0.9996, 0.4924, 0.0004], ["Ga", 0.1652, 0.8306, 0.002], ["Ga", 0.9994, 0.9999, 0.0004], ["Ga", 0.1675, 0.3346, 0.9994], ["Ga", 0.3303, 0.6654, 0.9965], ["Ga", 0.3345, 0.1659, 0.0012], ["Ga", 0.5028, 0.5, 0.0015], ["Ga", 0.6688, 0.8371, 0.9995], ["Ga", 0.5018, 0.9961, 0.0015], ["Ga", 0.6681, 0.3316, 0.9995], ["Ga", 0.8341, 0.6649, 0.0016], ["Ga", 0.8358, 0.1653, 0.9997], ["N", 0.1658, 0.6636, 0.0132], ["N", 0.3338, 0.9986, 0.0143], ["N", 0.1692, 0.1688, 0.0133], ["N", 0.3346, 0.5014, 0.0124], ["N", 0.4958, 0.8274, 0.0136], ["N", 0.5012, 0.3312, 0.014], ["N", 0.6685, 0.6686, 0.0139], ["N", 0.8352, 0.0013, 0.0146], ["N", 0.6681, 0.1656, 0.0129], ["N", 0.835, 0.4973, 0.0139], ["N", 1.0, 0.8322, 0.0141], ["N", 0.0018, 0.3295, 0.0146], ["Ga", 0.1672, 0.6659, 0.055], ["Ga", 0.3336, 0.0, 0.0558], ["Ga", 0.1667, 0.1674, 0.0551], ["Ga", 0.3331, 0.5007, 0.0547], ["Ga", 0.499, 0.8315, 0.055], ["Ga", 0.5004, 0.333, 0.0556], ["Ga", 0.6671, 0.6679, 0.0554], ["Ga", 0.8334, 0.0003, 0.0555], ["Ga", 0.6674, 0.1669, 0.0551], ["Ga", 0.8338, 0.4995, 0.0554], ["Ga", 0.9998, 0.8334, 0.0557], ["Ga", 0.0002, 0.3324, 0.0556], ["N", 0.0, 0.5, 0.0691], ["N", 0.1667, 0.8333, 0.0691], ["N", 0.0, 0.0, 0.0691], ["N", 0.1667, 0.3333, 0.0691], ["N", 0.3333, 0.6667, 0.0691], ["N", 0.3333, 0.1667, 0.0691], ["N", 0.5, 0.5, 0.0691], ["N", 0.6667, 0.8333, 0.0691], ["N", 0.5, 0.0, 0.0691], ["N", 0.6667, 0.3333, 0.0691], ["N", 0.8333, 0.6667, 0.0691], ["N", 0.8333, 0.1667, 0.0691], ["Ga", 0.0, 0.5, 0.1108], ["Ga", 0.1667, 0.8333, 0.1108], ["Ga", 0.0, 0.0, 0.1108], ["Ga", 0.1667, 0.3333, 0.1108], ["Ga", 0.3333, 0.6667, 0.1108], ["Ga", 0.3333, 0.1667, 0.1108], ["Ga", 0.5, 0.5, 0.1108], ["Ga", 0.6667, 0.8333, 0.1108], ["Ga", 0.5, 0.0, 0.1108], ["Ga", 0.6667, 0.3333, 0.1108], ["Ga", 0.8333, 0.6667, 0.1108], ["Ga", 0.8333, 0.1667, 0.1108], ["N", 0.1667, 0.6667, 0.1245], ["N", 0.3333, 1.0, 0.1245], ["N", 0.1667, 0.1667, 0.1245], ["N", 0.3333, 0.5, 0.1245], ["N", 0.5, 0.8333, 0.1245], ["N", 0.5, 0.3333, 0.1245], ["N", 0.6667, 0.6667, 0.1245], ["N", 0.8333, 1.0, 0.1245], ["N", 0.6667, 0.1667, 0.1245], ["N", 0.8333, 0.5, 0.1245], ["N", 0.0, 0.8333, 0.1245], ["N", 1.0, 0.3333, 0.1245], ["Ga", 0.1667, 0.6667, 0.1663], ["Ga", 0.3333, 1.0, 0.1663], ["Ga", 0.1667, 0.1667, 0.1663], ["Ga", 0.3333, 0.5, 0.1663], ["Ga", 0.5, 0.8333, 0.1663], ["Ga", 0.5, 0.3333, 0.1663], ["Ga", 0.6667, 0.6667, 0.1663], ["Ga", 0.8333, 1.0, 0.1663], ["Ga", 0.6667, 0.1667, 0.1663], ["Ga", 0.8333, 0.5, 0.1663], ["Ga", 0.0, 0.8333, 0.1663], ["Ga", 1.0, 0.3333, 0.1663], ["N", 0.0, 0.5, 0.1799], ["N", 0.1667, 0.8333, 0.1799], ["N", 0.0, 0.0, 0.1799], ["N", 0.1667, 0.3333, 0.1799], ["N", 0.3333, 0.6667, 0.1799], ["N", 0.3333, 0.1667, 0.1799], ["N", 0.5, 0.5, 0.1799], ["N", 0.6667, 0.8333, 0.1799], ["N", 0.5, 0.0, 0.1799], ["N", 0.6667, 0.3333, 0.1799], ["N", 0.8333, 0.6667, 0.1799], ["N", 0.8333, 0.1667, 0.1799], ["Ga", 0.0, 0.5, 0.2217], ["Ga", 0.1667, 0.8333, 0.2217], ["Ga", 0.0, 0.0, 0.2217], ["Ga", 0.1667, 0.3333, 0.2217], ["Ga", 0.3333, 0.6667, 0.2217], ["Ga", 0.3333, 0.1667, 0.2217], ["Ga", 0.5, 0.5, 0.2217], ["Ga", 0.6667, 0.8333, 0.2217], ["Ga", 0.5, 0.0, 0.2217], ["Ga", 0.6667, 0.3333, 0.2217], ["Ga", 0.8333, 0.6667, 0.2217], ["Ga", 0.8333, 0.1667, 0.2217], ["N", 0.1667, 0.6667, 0.2354], ["N", 0.3333, 1.0, 0.2354], ["N", 0.1667, 0.1667, 0.2354], ["N", 0.3333, 0.5, 0.2354], ["N", 0.5, 0.8333, 0.2354], ["N", 0.5, 0.3333, 0.2354], ["N", 0.6667, 0.6667, 0.2354], ["N", 0.8333, 1.0, 0.2354], ["N", 0.6667, 0.1667, 0.2354], ["N", 0.8333, 0.5, 0.2354], ["N", 0.0, 0.8333, 0.2354], ["N", 1.0, 0.3333, 0.2354], ["H", 0.3333, 1.0, 0.2571], ["H", 0.1667, 0.1667, 0.2571], ["H", 0.3333, 0.5, 0.2571], ["H", 0.5, 0.8333, 0.2571], ["H", 0.6667, 0.6667, 0.2571], ["H", 0.6667, 0.1667, 0.2571], ["H", 0.8333, 0.5, 0.2571], ["H", 0.0, 0.8333, 0.2571], ["H", 1.0, 0.3333, 0.2571], ["Mg", 0.1632, 0.1601, 0.939], ["Ge", 0.1748, 0.3, 0.7018], ["O", 0.2638, 0.1818, 0.8611], ["Mg", 0.459, 0.159, 0.6587], ["O", 0.4596, 0.4963, 0.639], ["O", 0.7491, 0.5398, 0.6877], ["Ge", 0.0805, 0.8686, 0.7523], ["Mg", 0.6693, 0.8264, 0.6816], ["O", 0.4296, 0.0426, 0.8494], ["O", 0.5177, 0.4928, 0.962], ["O", 0.1649, 0.8764, 0.8616], ["O", 0.184, 0.8662, 0.7236], ["O", 0.6929, 0.0165, 0.6886], ["Mg", 0.7482, 0.6566, 0.7254], ["Ge", 0.0021, 0.3161, 0.9411], ["O", 0.0216, 0.4723, 0.9622], ["Ge", 0.682, 0.0403, 0.6524], ["Mg", 0.9739, 0.8299, 0.939], ["O", 0.1257, 0.0012, 0.9136], ["O", 0.6383, 0.9422, 0.8457], ["O", 0.2196, 0.1837, 0.6845], ["Ge", 0.906, 0.3596, 0.8773], ["Mg", 0.8262, 0.1092, 0.8474], ["O", 0.4912, 0.6601, 0.688], ["O", 0.8273, 0.6516, 0.9617], ["O", 0.4297, 0.9729, 0.7871], ["O", 0.3478, 0.96, 0.9132], ["O", 0.8492, 0.4697, 0.8622], ["O", 0.6728, 0.879, 0.9626], ["O", 0.5915, 0.9358, 0.9038], ["O", 0.8824, 0.2092, 0.81], ["O", 0.5124, 0.6676, 0.92], ["O", 0.0322, 0.5175, 0.6387], ["O", 0.0204, 0.9953, 0.6378], ["Ge", 0.4198, 0.3124, 0.8819], ["O", 0.8765, 0.9516, 0.7997], ["Ge", 0.8665, 0.7044, 0.6697], ["O", 0.2502, 0.7064, 0.6844], ["O", 0.5762, 0.647, 0.7451], ["O", 0.1712, 0.837, 0.9612], ["Mg", 0.6473, 0.3076, 0.8506], ["O", 0.1578, 0.5275, 0.7857], ["Ge", 0.6731, 0.4988, 0.9484], ["O", 0.2152, 0.8368, 0.6339], ["Mg", 0.3654, 0.4958, 0.9375], ["O", 0.4735, 0.9806, 0.962], ["O", 0.1176, 0.7538, 0.7773], ["Mg", 0.0859, 0.1826, 0.8796], ["Ge", 0.4712, 0.1452, 0.7888], ["O", 0.4023, 0.4044, 0.7828], ["O", 0.28, 0.465, 0.8376], ["O", 0.3181, 0.6528, 0.637], ["O", 0.8191, 0.7957, 0.693], ["O", 0.6325, 0.2405, 0.8061], ["Mg", 0.3405, 0.343, 0.8217], ["O", 0.0052, 0.2939, 0.8608], ["O", 0.9458, 0.0197, 0.8568], ["Ge", 0.7207, 0.3792, 0.6753], ["Ge", 0.1761, 0.893, 0.898], ["Ge", 0.2736, 0.0449, 0.8399], ["O", 0.5189, 0.4161, 0.8515], ["O", 0.8314, 0.1796, 0.6366], ["Ge", 0.5609, 0.5232, 0.7699], ["O", 0.6715, 0.5891, 0.799], ["O", 0.1242, 0.9685, 0.8173], ["Mg", 0.5065, 0.8256, 0.9402], ["Mg", 0.2523, 0.2343, 0.764], ["O", 0.12, 0.0366, 0.7568], ["Ge", 0.0439, 0.5642, 0.7685], ["Ge", 0.6716, 0.6954, 0.908], ["Mg", 0.6653, 0.6111, 0.8398], ["O", 0.6716, 0.3506, 0.9602], ["O", 0.9012, 0.7444, 0.753], ["Ge", 0.5871, 0.285, 0.7333], ["O", 0.3216, 0.3392, 0.908], ["Mg", 0.8659, 0.6529, 0.7911], ["O", 0.2267, 0.451, 0.6794], ["Ge", 0.1619, 0.1511, 0.6492], ["Mg", 0.13, 0.6356, 0.9381], ["Mg", 0.006, 0.6647, 0.8561], ["Mg", 0.996, 0.3357, 0.6611], ["Ge", 0.3798, 0.5675, 0.66], ["O", 0.8829, 0.7333, 0.8339], ["O", 0.5275, 0.038, 0.64], ["O", 0.9882, 0.4188, 0.9116], ["O", 0.6398, 0.3282, 0.6412], ["Mg", 0.8421, 0.004, 0.94], ["O", 0.8368, 0.3281, 0.6842], ["O", 0.7387, 0.2037, 0.8722], ["O", 0.0002, 0.9977, 0.9619], ["O", 0.3168, 0.1608, 0.6351], ["Mg", 0.0853, 0.3823, 0.8192], ["O", 0.3204, 0.1378, 0.9608], ["Ge", 0.9567, 0.9202, 0.8294], ["O", 0.4354, 0.1928, 0.7544], ["O", 0.1734, 0.3401, 0.9585], ["Mg", 0.7921, 0.2697, 0.7807], ["O", 0.5285, 0.2489, 0.8906], ["O", 0.0235, 0.7118, 0.6753], ["O", 0.8257, 0.839, 0.9173], ["O", 0.8043, 0.6855, 0.6357], ["O", 0.0447, 0.5644, 0.7306], ["O", 0.1303, 0.2837, 0.6356], ["O", 0.6658, 0.8794, 0.6395], ["O", 0.3581, 0.1736, 0.8105], ["Mg", 0.3146, 0.7636, 0.7799], ["Mg", 0.8242, 0.1806, 0.7166], ["Ge", 0.1469, 0.6875, 0.6546], ["O", 0.5574, 0.2634, 0.6952], ["Ge", 0.33, 0.9909, 0.9499], ["O", 0.3312, 0.7184, 0.7397], ["O", 0.3207, 0.6616, 0.9564], ["O", 0.6441, 0.4583, 0.7443], ["O", 0.6747, 0.5367, 0.9119], ["O", 0.3796, 0.719, 0.8733], ["Ge", 0.953, 0.1274, 0.7865], ["Ge", 0.5617, 0.8278, 0.8741], ["Ge", 0.1992, 0.7173, 0.7189], ["O", 0.8881, 0.1597, 0.7557], ["O", 0.129, 0.2385, 0.7965], ["O", 0.0605, 0.7236, 0.9099], ["O", 0.7033, 0.2315, 0.7418], ["O", 0.999, 0.2272, 0.6958], ["O", 0.6458, 0.7222, 0.8709], ["O", 0.8587, 0.1809, 0.9605], ["Ge", 0.2903, 0.6262, 0.8418], ["O", 0.2752, 0.37, 0.7317], ["O", 0.3902, 0.7469, 0.8157], ["Mg", 0.3966, 0.5906, 0.7263], ["Mg", 0.4947, 0.9447, 0.8236], ["Mg", 0.5415, 0.0793, 0.8891], ["O", 0.1166, 0.5825, 0.8443], ["O", 0.0074, 0.1816, 0.9185], ["O", 0.8792, 0.4811, 0.7836]]}, "definitions": "The barrier for holes is the channel's valence edge less the insulator's, and that for electrons is the insulator's conduction edge less the channel's. By our own rule, the glass's valence edge passes over one filled level for every 20 anions, which in oxides usually puts it 0.2 to 0.7 eV under the highest, and with nitrogen can put it further. Its conduction edge passes over up to as many empty levels that are spread over fewer than ten atoms.", "run_times": ["r²SCAN and HSE06 on the channel's crystal (4 atoms): 11 s on 16 vCPUs (Intel Xeon).", "melt, quench and vibrations of the glass with PET-MAD, 6 runs (120 atoms): 2,277 to 2,876 s each on 4 vCPUs (AMD EPYC).", "r²SCAN relaxation of the glass in the DFT code, 6 runs (120 atoms): 166 to 656 s each on 16 vCPUs (AMD EPYC, Intel Xeon).", "levels of the glass in the DFT code, once with HSE06 and twice with dielectric-dependent PBE0, 6 runs (120 atoms): 335 to 704 s each on 16 vCPUs (AMD EPYC).", "melt and quench of the insulator on the channel with PET-MAD, 10 runs (302 atoms): 1,591 to 2,232 s each on 16 vCPUs (AMD EPYC).", "r²SCAN relaxation of the stack in the DFT code, 10 runs (392 atoms): 380 to 859 s each on 16 vCPUs (AMD EPYC, Intel Xeon)."]}